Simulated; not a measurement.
{"formula": "Ta2WFe", "space_group": "Fm-3m", "property": "magnetocrystalline anisotropy and orbital moments", "method": {"name": "r²SCAN with spin–orbit coupling, in the projected form, by second variation, summed by tetrahedra", "program": "dft", "known_error": "On 20 ferromagnetic metals in our tests, given their measured structures and orders, it had the measured easy direction for 16 and the anisotropy constant within a factor of two for 10, but another order can reverse its sign. r²SCAN has no unique form for spins that can tilt. On 60 random magnets with small cells, in the DFT code but with smearing, older PAW data and coarser k-meshes, the spin–orbit part in its multicollinear form, which we trust less, differed from the projected form's by a median of 21%, and had the other sign for 6. In the projected form, second variation came within 10% of self-consistent runs for 56 of the 58 of those that had both."}, "notes": ["With so heavy an element, second variation can be a third off a self-consistent result.", "The anisotropy is for 0 K, and includes the dipolar energy. We haven't tested the orbital moments against measurements.", "The remaining notes are on the crystal's structure and ground state.", "r²SCAN puts the magnetic metals Cr, Fe and Co too low in energy beside many of their compounds, so one that has been made can seem unstable, most of all where that element is among its competing phases.", "r²SCAN can give a metal moments that are too large, or that the real one lacks, and can choose the wrong order."], "caution": "The crystal's structure or ground state is in some doubt; see the notes after the results.", "values": {"anisotropy_constant_MJ_per_m3": -3.3, "anisotropy_energy_meV_per_magnetic_atom": -1.3, "easy_plane_at_right_angles_to": "c", "direction_is_clear_of_the_k_point_error": true, "orbital_moments_μB": {"spins along c": {"W": -0.001, "Fe": 0.076}, "spins along a": {"W": -0.013, "Fe": 0.094}}}, "structure": {"cell": {"a": 6.302}, "sites": [["Ta", "8c", 0.25, 0.25, 0.25], ["W", "4a", 0, 0, 0], ["Fe", "4b", 0.5, 0.5, 0.5]], "relaxed_in": "r²SCAN", "starting_structure": "a calculated one from the Alexandria database"}, "ground_state": {"method": "r²SCAN", "program": "dft", "energy_above_hull_meV_per_atom": 87, "magnetic_order": "antiferromagnetic", "kind_of_order_is_decided_in_this_method": false}, "notes_on_the_results": {"notes": ["In the calculated order, spins are opposed in 2/3 of the Fe–Fe pairs at 4.46 Å and in none at 6.30 Å. The real crystal's pattern can be another.", "Spin–orbit coupling is added to the collinear state by second variation. In r²SCAN the spin moments within atomic spheres are W ±0.07, Fe ±1.68 μB.", "The spins lie in the plane at right angles to c. Along c they cost 1.29 meV per magnetic atom more, so K = −3.30 MJ/m³, to within about 0.16 from the k-points and how they are summed. The order has less symmetry than the crystal, and this is for the domain whose spins are reversed by the shortest step along [011] and kept by that along [110].", "In meV per magnetic atom, the energy along a less that along c is made of −1.19 from spin–orbit coupling in second variation with smearing, −0.09 from removing the smearing and −0.01 from the dipolar fields between the atoms (without a sample's shape). Half the change in each element's spin–orbit energy is Ta +0.81, W −1.67, Fe −0.27. That splits what two elements cause together equally between them, and would add up to the first part if second order were exact.", "Orbital moments are means over a site's atoms, projected on orthogonalised (Löwdin) atomic orbitals, in second variation, and positive where parallel to the atom's spin.", "The dipolar part is summed over the spin density of the run without spin–orbit coupling. It leaves out each atom's field on itself, taking an atom to be all the points that lie nearest to it.", "In its projected form, r²SCAN sees the spin density only along the direction that is being tested, so a tilt of the spins away from that direction has no exchange field.", "The finest k-mesh has 3,456 points. The directions' energies are summed on it by tetrahedra, which have no smearing but converge more slowly with the k-mesh. The density, the spin and orbital moments and the elements' shares have a Gaussian smearing of 0.1 eV. The PAW data and the cutoff, of 561 eV, are the defaults of the DFT code.", "The remaining notes are on the crystal's structure and ground state.", "The magnetic order is undecided, since the lowest states are too close to rank with confidence."]}, "run_times": {"this_property": ["r²SCAN single point (8 atoms, 432 k-points, spin-polarised): 90 s on 4 vCPUs (Intel Xeon).", "NumPy and SciPy, dipolar sum over the spin density: 8 s on 4 vCPUs (Intel Xeon).", "r²SCAN single point with force-theorem magnetic anisotropy, continued from the converged state (8 atoms, 432 k-points, 3,456-point k-mesh for the non-self-consistent bands, spin-polarised): 10 min on 4 vCPUs (Intel Xeon).", "Together these used 49 vCPU-minutes."]}}